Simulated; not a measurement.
{"formula": "BaSr3Ti4O12", "space_group": "I4mm", "property": "Raman spectrum", "method": {"name": "harmonic modes at Γ, from force constants, Born charges and Raman tensors by perturbation theory in r²SCAN, with Placzek's formula for a powder's areas at 532 nm and 300 K, off resonance", "program": "The DFT code, with our own scripts for the modes, their symmetries and their areas", "known_error": "In our tests on 40 insulators, half of 110 measured Raman lines were met within 1.4%, and nine in ten within 7%; none of those crystals had an imaginary mode at Γ."}, "notes": ["Strongest means of largest area. Widths aren't calculated, and a narrow line may stand taller.", "A mode whose frequency is imaginary or zero has no Raman strength.", "Only a few kinds of bond are examined in naming a mode's motion, so it may also stretch others.", "Polar modes are given at their transverse frequencies, with only the Raman area that is scattered within about 15 cm⁻¹ of those. Their longitudinal and oblique waves scatter at other frequencies, and are left out of the lines, the total and the shares.", "A negative frequency is an imaginary one.", "The remaining notes are on the crystal's structure and ground state.", "The gap in r²SCAN is typically 20 to 30% too narrow, by our tests."], "caution": "Some of these results are doubtful; see the notes after them.", "structure": {"cell": {"a": 7.844, "c": 7.927}, "sites": [["Ba", "2a", 0, 0, 0.0004], ["Sr", "2a", 0, 0, 0.4955], ["Sr", "4b", 0, 0.5, 0.4962], ["Ti", "8c", 0.2497, 0.2497, 0.744], ["O", "8c", 0.2472, 0.2472, 0.5089], ["O", "8d", 0.2512, 0, 0.2589], ["O", "8d", 0.2527, 0, 0.7565]], "relaxed_in": "r²SCAN", "starting_structure": "an ordered model of a disordered alloy, made by putting other elements into a structure from the Materials Project or the Crystallography Open Database and relaxing it with the learned potential PET-OMat"}, "values": {"lines_allowed_by_symmetry": 38, "strongest_line_cm-1": null, "strongest_line_percent_of_area": null, "strongest_line_efficiency_1e-9_per_cm_per_sr": null, "total_efficiency_1e-9_per_cm_per_sr": null, "lines": [{"frequency_cm-1": -67, "symmetry": "E", "area_percent_of_strongest": null, "kinetic_energy_and_motion": "O 62%, Ti 33%; stretches Ti–O"}, {"frequency_cm-1": 56, "symmetry": "B1", "area_percent_of_strongest": null, "kinetic_energy_and_motion": "O 93%"}, {"frequency_cm-1": 103, "symmetry": "A1", "area_percent_of_strongest": null, "kinetic_energy_and_motion": "Sr 93%"}, {"frequency_cm-1": 106, "symmetry": "B2", "area_percent_of_strongest": null, "kinetic_energy_and_motion": "Ti 98%; stretches Ti–O"}, {"frequency_cm-1": 106, "symmetry": "E", "area_percent_of_strongest": null, "kinetic_energy_and_motion": "Sr 90%"}, {"frequency_cm-1": 108, "symmetry": "A1", "area_percent_of_strongest": null, "kinetic_energy_and_motion": "Sr 46%, Ba 39%"}, {"frequency_cm-1": 110, "symmetry": "B1", "area_percent_of_strongest": null, "kinetic_energy_and_motion": "Sr 86%"}, {"frequency_cm-1": 112, "symmetry": "E", "area_percent_of_strongest": null, "kinetic_energy_and_motion": "Sr 93%"}, {"frequency_cm-1": 119, "symmetry": "E", "area_percent_of_strongest": null, "kinetic_energy_and_motion": "Ba 49%, Sr 41%"}, {"frequency_cm-1": 140, "symmetry": "B1", "area_percent_of_strongest": null, "kinetic_energy_and_motion": "O 97%"}, {"frequency_cm-1": 143, "symmetry": "A1", "area_percent_of_strongest": null, "kinetic_energy_and_motion": "O 89%"}, {"frequency_cm-1": 150, "symmetry": "A1", "area_percent_of_strongest": null, "kinetic_energy_and_motion": "O 45%, Ba 34%"}, {"frequency_cm-1": 162, "symmetry": "E", "area_percent_of_strongest": null, "kinetic_energy_and_motion": "Ti 41%, Sr 29%, Ba 17%"}, {"frequency_cm-1": 204, "symmetry": "B2", "area_percent_of_strongest": null, "kinetic_energy_and_motion": "Ti 99%"}, {"frequency_cm-1": 250, "symmetry": "A1", "area_percent_of_strongest": null, "kinetic_energy_and_motion": "Ti 67%, O 29%; stretches Ti–O"}, {"frequency_cm-1": 259, "symmetry": "E", "area_percent_of_strongest": null, "kinetic_energy_and_motion": "O 78%, Ti 19%"}, {"frequency_cm-1": 262, "symmetry": "B1", "area_percent_of_strongest": null, "kinetic_energy_and_motion": "O 95%"}, {"frequency_cm-1": 263, "symmetry": "E", "area_percent_of_strongest": null, "kinetic_energy_and_motion": "O 86%"}, {"frequency_cm-1": 272, "symmetry": "A1", "area_percent_of_strongest": null, "kinetic_energy_and_motion": "O 79%, Ti 18%"}, {"frequency_cm-1": 283, "symmetry": "E", "area_percent_of_strongest": null, "kinetic_energy_and_motion": "O 82%, Ti 16%"}, {"frequency_cm-1": 290, "symmetry": "B1", "area_percent_of_strongest": null, "kinetic_energy_and_motion": "O 78%, Ti 21%"}, {"frequency_cm-1": 328, "symmetry": "E", "area_percent_of_strongest": null, "kinetic_energy_and_motion": "O 99%"}, {"frequency_cm-1": 346, "symmetry": "B2", "area_percent_of_strongest": null, "kinetic_energy_and_motion": "O 100%"}, {"frequency_cm-1": 349, "symmetry": "E", "area_percent_of_strongest": null, "kinetic_energy_and_motion": "O 100%"}, {"frequency_cm-1": 405, "symmetry": "E", "area_percent_of_strongest": null, "kinetic_energy_and_motion": "O 64%, Ti 33%; stretches Ti–O"}, {"frequency_cm-1": 414, "symmetry": "B2", "area_percent_of_strongest": null, "kinetic_energy_and_motion": "O 98%; stretches Ti–O"}, {"frequency_cm-1": 465, "symmetry": "A1", "area_percent_of_strongest": null, "kinetic_energy_and_motion": "Ti 64%, O 33%"}, {"frequency_cm-1": 466, "symmetry": "B1", "area_percent_of_strongest": null, "kinetic_energy_and_motion": "O 97%"}, {"frequency_cm-1": 471, "symmetry": "A1", "area_percent_of_strongest": null, "kinetic_energy_and_motion": "O 92%"}, {"frequency_cm-1": 471, "symmetry": "E", "area_percent_of_strongest": null, "kinetic_energy_and_motion": "Ti 72%, O 24%"}, {"frequency_cm-1": 479, "symmetry": "A1", "area_percent_of_strongest": null, "kinetic_energy_and_motion": "O 97%"}, {"frequency_cm-1": 480, "symmetry": "B1", "area_percent_of_strongest": null, "kinetic_energy_and_motion": "Ti 66%, O 30%"}, {"frequency_cm-1": 481, "symmetry": "B2", "area_percent_of_strongest": null, "kinetic_energy_and_motion": "O 99%; stretches Ti–O"}, {"frequency_cm-1": 517, "symmetry": "E", "area_percent_of_strongest": null, "kinetic_energy_and_motion": "O 98%; stretches Ti–O"}, {"frequency_cm-1": 544, "symmetry": "A1", "area_percent_of_strongest": null, "kinetic_energy_and_motion": "O 99%; stretches Ti–O"}, {"frequency_cm-1": 560, "symmetry": "E", "area_percent_of_strongest": null, "kinetic_energy_and_motion": "O 68%, Ti 31%; stretches Ti–O"}, {"frequency_cm-1": 783, "symmetry": "B2", "area_percent_of_strongest": null, "kinetic_energy_and_motion": "O 100%; stretches Ti–O"}, {"frequency_cm-1": 792, "symmetry": "E", "area_percent_of_strongest": null, "kinetic_energy_and_motion": "O 97%; stretches Ti–O"}], "optical_modes_by_where_symmetry_allows_them": {"Raman": "7B1 + 6B2", "Raman and infrared": "10A1 + 15E", "neither Raman nor infrared": "4A2"}, "mean_electronic_permittivity": 5.52}, "ground_state": {"method": "r²SCAN", "program": "dft", "energy_above_hull_meV_per_atom": 5, "magnetic_order": "none"}, "notes_on_the_results": {"notes": ["By the unsettled areas, the line of largest area above 50 cm⁻¹, at 250 cm⁻¹ and of symmetry A1, has an efficiency of 1533 × 10⁻⁹ per cm and steradian, and 44% of the area of all the transverse lines above 50 cm⁻¹. Together, they have 3475 × 10⁻⁹ per cm and steradian.", "No strongest line or area counts as a value, since the structure is unstable as calculated.", "In the vibration at 250 cm⁻¹, with the largest move of an atom taken as 0.1 Å, the first-order changes of length include −0.15 to +0.15 Å for Ti–O (1.86 to 2.10 Å long, and changing most at 2.10), −0.04 to +0.05 Å for Sr–O (2.71 to 2.87 Å long, and changing most at 2.85) and −0.03 to +0.04 Å for Ba–O (2.77 to 2.84 Å long, and changing most at 2.84).", "With a least direct gap of only 2.33 eV in r²SCAN, the Raman strengths are rough, and in our test a gap of 1.2 eV gave ZnO the wrong strongest line. They grow fast as a gap narrows, so any error in the gap shows in them, and a laser of 2.33 eV that is near the real gap, or above it, gives other strengths, by resonance.", "An imaginary frequency means that in r²SCAN the crystal would distort along that vibration. Moving the atoms along the vibration at 67i cm⁻¹ would lower the space group to Cm, or further, depending on how its components are combined.", "Its harmonic spectrum, by frozen waves, has a mode of 67i cm⁻¹ at Γ, so the crystal may distort at 0 K, and all of this is for the undistorted structure."]}, "run_times": {"this_property": ["r²SCAN DFPT Γ-point phonons, permittivity and Born charges with their ground state (20 atoms, 4×4×4 k-mesh, further k-points of its own for the field's response): 5 s on one H100 GPU.", "r²SCAN DFPT Raman tensors and χ⁽²⁾ with their ground state (20 atoms, 4×4×4 k-mesh, further k-points of its own for the field's response): 7 s on one H100 GPU.", "Together these used 12 s of an H100."]}}